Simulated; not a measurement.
{"formula": "BaLaCuO3", "space_group": "Cmcm", "property": "relaxed structure and formation energy", "method": {"name": "r²SCAN", "program": "dft", "known_error": "On oxides and halides in our tests, it missed measured formation enthalpies by 0.07 eV per atom and volumes by 1% on average. Its competing phases and elements may have used any of our builds. Put on one zero, their energies agreed within 0.13 meV per atom in nine of ten, but about one magnetic run in fifty ended in another state."}, "notes": ["A learned potential took the relaxation's first steps, and DFT finished it. No distortion of lower symmetry was looked for, except any that an order of spins or orbitals brings, so the crystal may be unstable against one.", "The hull is built from a list of measured and predicted phases of these elements, in the same method. Most of those were relaxed by a learned potential and then loosely by DFT, which in a few left the potential's cell as it was.", "In our tests the cohesive energies of 22 transition metals missed by 0.4 eV per atom on average, and a compound carries its elements' errors in proportion.", "A label such as O1 counts that element's sites, in the structure's order.", "The formation energy is relative to bcc Ba, double hcp La, fcc Cu and O₂ molecules.", "Our list of phases has no other structure of this formula, so none was compared.", "r²SCAN binds monovalent Cu in oxides too weakly against divalent Cu and the metal, by about 0.1 eV for each Cu atom in our test against measurement. So it makes Cu₂O unstable against CuO and Cu, though the real one is stable.", "r²SCAN puts Cu's and Ag's filled d levels too high, so such a compound's gap is typically 0.8 to 1.5 eV too narrow, and can close."], "caution": "Some of these results are doubtful; see the notes after them.", "structure": {"cell": {"a": 3.969, "b": 13.533, "c": 8.491}, "sites": [["Ba", "4c", 0, 0.3051, 0.25], ["La", "4a", 0, 0, 0], ["Cu", "4c", 0, 0.6123, 0.25], ["O", "4c", 0, 0.9215, 0.25], ["O", "8f", 0, 0.3862, 0.5395]], "relaxed_in": "r²SCAN", "before_relaxation": {"source": "a calculated one from the Alexandria database", "space_group": "Cmcm", "cell": {"a": 4.002, "b": 13.761, "c": 8.567}, "sites": [["Ba", "4c", 0, 0.308, 0.25], ["La", "4a", 0, 0, 0], ["Cu", "4c", 0, 0.6126, 0.25], ["O", "4c", 0, 0.9245, 0.25], ["O", "8f", 0, 0.3883, 0.5386]]}}, "values": {"formation_energy_eV_per_atom": -2.588, "energy_above_hull_meV_per_atom": 41, "cohesive_energy_eV_per_atom": 5.65, "band_gap_eV": 2.62, "gap_is_direct": false, "least_direct_gap_eV": 2.67, "density_g_per_cm3": 5.65, "volume_Å3_per_atom": 19.0, "magnetic_order": "none", "dimensions_of_bonding": 3, "is_polar": false, "nearest_neighbours_Å": {"Cu–O": 1.79, "La–O": 2.37, "Ba–O": 2.53}, "neighbours": {"Ba": "4 O (2 at 2.53 and 2 at 2.69 Å) [BaO₄, all to one side, with angles of 75, 103 and 132°]", "La": "6 O (2 at 2.37 and 4 at 2.53 Å) and 4 Cu at 3.28 Å [LaO₆ octahedron, angles 77 to 103°]", "Cu": "2 O at 1.79 Å (179° apart), 2 Ba at 3.28 Å and 4 La at 3.28 Å", "O1": "2 La at 2.37 Å and 2 Ba at 2.53 Å", "O2": "1 Cu at 1.79 Å, 2 La at 2.53 Å and 1 Ba at 2.69 Å"}, "shortest_distances_of_other_pairs_Å": {"Ba–La": 3.92, "Ba–Ba": 3.97, "La–La": 3.97, "Cu–Cu": 3.97}, "lowest_mixture_of_other_formulas": [{"formula": "BaLa2CuO5", "space_group": "P4/mbm", "share_of_atoms": 0.375, "formation_energy_eV_per_atom": -2.884, "structure_is_from": "our own calculations"}, {"formula": "BaLa2O4", "space_group": "Pnma", "share_of_atoms": 0.292, "formation_energy_eV_per_atom": -3.432, "structure_is_from": "the Materials Project"}, {"formula": "Ba2CuO3", "space_group": "Immm", "share_of_atoms": 0.25, "formation_energy_eV_per_atom": -2.188, "structure_is_from": "the Materials Project"}, {"formula": "Cu", "share_of_atoms": 0.083}], "energy_above_that_mixture_meV_per_atom": 41}, "notes_on_the_results": {"notes": ["In a separate calculation of its elastic constants at 0 K, a strain lowered the structure's energy, so it came out mechanically unstable. These values are for it undistorted.", "Through its 4 O, Ba shares edges with 4 La, and corners with 2 Ba (Ba–O–Ba 103°). Through its 6 O, La shares edges with 4 Ba and 2 La, and corners with 2 La (La–O–La 127°). That count leaves out Cu.", "No moments survive from a start with parallel spins.", "The band gap is indirect, from a point near k = (0.16, 0, 0) to the zone-boundary point k = (0.5, 0.5, 0). The least direct gap lies at the zone-boundary point k = (0.5, 0.5, 0). Here k is in the reciprocal axes of the conventional cell."]}, "run_times": {"relaxation_and_ground_state": ["The learned potential PET-MAD, first guess at the structure, which DFT may not use (12 atoms): 15 s on 4 vCPUs (AMD EPYC).", "r²SCAN single point, 2 runs (12 atoms): 17 s (192 k-points) and 20 s (48 k-points, spin-polarised) on 4 vCPUs (AMD EPYC).", "r²SCAN relaxation (12 atoms, 48 k-points, 6 steps): 20 s on 4 vCPUs (AMD EPYC).", "r²SCAN single point with band energies (12 atoms, 48 k-points, bands at 87 k-points): 11 s on 16 vCPUs (AMD EPYC).", "r²SCAN single point with band energies, 2 runs (12 atoms, 48 k-points): 16 s (bands at 11 k-points) and 19 s (bands at 33 k-points) on 4 vCPUs (AMD EPYC).", "Together these used 10 vCPU-minutes."]}}